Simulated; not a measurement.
{"formula": "MgMn3O7", "space_group": "R-3", "property": "magnetic ground state among collinear orders", "method": {"name": "r²SCAN+U (U = 1.7 eV on Mn)", "program": "dft", "known_error": "On oxides and halides with a U in our tests, it told rightly whether a magnet has a net moment or is an antiferromagnet in 158 of 184, missed measured ordered moments by 0.3 μB on average, and gave an order to 10 of 11 that really have none. Its competing phases and elements may have used any of our builds. Put on one zero, their energies agreed within 0.13 meV per atom in nine of ten, but about one magnetic run in fifty ended in another state."}, "notes": ["The moments are spins alone, and a site's is that within a sphere whose radius is about 0.4 of its atom's shortest bond.", "A label such as O1 counts that element's sites, in the structure's order.", "In our tests on oxides, the gap in r²SCAN with a U missed measured ones by 0.5 eV on average, and was about as often too wide as too narrow."], "caution": "Some of these results are doubtful; see the notes after them.", "structure": {"cell": {"a": 7.538, "c": 14.556}, "sites": [["Mg", "6c", 0, 0, 0.1299], ["Mn", "18f", 0.0502, 0.2449, 0.6649], ["O", "6c", 0, 0, 0.2664], ["O", "18f", 0.045, 0.2391, 0.3996], ["O", "18f", 0.0537, 0.258, 0.9291]], "relaxed_in": "r²SCAN+U (U = 1.7 eV on Mn)", "starting_structure": "a guess, made by putting other elements into another crystal's structure, and relaxing or resizing it with learned potentials"}, "values": {"magnetic_order": "ferromagnetic", "kind_of_order_is_decided_in_this_method": true, "net_moment_μB_per_formula_unit": 9.0, "magnetisation_T": 0.88, "site_moments_μB": {"Mn": 2.61, "O1": -0.04, "O2": -0.03}, "list_of_orders": [{"order": "parallel spins", "energy_meV_per_magnetic_atom": 0}, {"order": "spins opposed in none of the Mn–Mn pairs at 2.81 Å, none at 2.87 Å and all at 5.09 Å", "energy_meV_per_magnetic_atom": 0.5}, {"order": "spins opposed in 1/3 of the Mn–Mn pairs at 2.81 Å, 1/3 at 2.87 Å and 1/6 at 5.09 Å", "energy_meV_per_magnetic_atom": 7.1}, {"order": "spins opposed in 1/3 of the Mn–Mn pairs at 2.81 Å, 1/3 at 2.87 Å and 1/3 at 5.09 Å", "energy_meV_per_magnetic_atom": 7.8}, {"order": "spins opposed in all of the Mn–Mn pairs at 2.81 Å, 1/3 at 2.87 Å and 1/3 at 5.09 Å", "energy_meV_per_magnetic_atom": 16.6}]}, "ground_state": {"method": "r²SCAN+U", "program": "dft", "energy_above_hull_meV_per_atom": 33}, "notes_on_the_results": {"notes": ["By their coarse meshes of k-points, the list's energies can be several meV off.", "This is the lowest state found from 15 collinear starts. The list's distances and energies, per Mn, are from rougher runs with fewer k-points, on the structure relaxed from parallel spins. With the full k-points, and relaxed only where that promised a gain, the best other state lies 0.5 meV per Mn higher. The list leaves out further states, from +8.8 up."]}}